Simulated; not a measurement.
{"formula": "Ho5Zr3Ni16As12", "space_group": "P-62m", "property": "relaxed structure and formation energy", "method": {"name": "r²SCAN", "program": "our DFT code", "known_error": "On compounds of trivalent lanthanides with 4f in the core in our tests, it missed measured volumes by 1.5% and five formation enthalpies by 0.1 eV per atom on average. Its competing phases and elements may have used any of our builds. Put on one zero, their energies agreed within 0.13 meV per atom in nine of ten, but about one magnetic run in fifty ended in another state."}, "notes": ["A learned potential took the relaxation's first steps, and DFT finished it. No distortion of lower symmetry was looked for, except any that an order of spins or orbitals brings, so the crystal may be unstable against one.", "The hull is built from a list of measured and predicted phases of these elements, in the same method. Most of those were relaxed by a learned potential and then loosely by DFT, which in a few left the potential's cell as it was.", "The states at the Fermi level are averaged over about 0.1 eV.", "A label such as Ho1 counts that element's sites, in the structure's order.", "Our list of phases has no other structure of this formula, so none was compared.", "Ho is calculated as trivalent, with its 4f electrons held in the core, so their moment and levels are left out. Its PAW file is pslibrary's, regenerated with an added f projector that was set by agreement with VASP.", "Holding 4f in the core leaves false steps in formation energy from one lanthanide to the next. The energy above the hull mostly cancels these steps. A frozen 4f shell overstates the lanthanides' contraction."], "structure": {"cell": {"a": 12.653, "c": 3.897}, "sites": [["Ho", "2c", "1/3", "2/3", 0], ["Ho", "3g", 0.1849, 0, 0.5], ["Zr", "3f", 0.5661, 0, 0], ["Ni", "1a", 0, 0, 0], ["Ni", "3g", 0.7248, 0, 0.5], ["Ni", "6j", 0.1843, 0.8079, 0], ["Ni", "6k", 0.1207, 0.485, 0.5], ["As", "3f", 0.3568, 0, 0], ["As", "3f", 0.8223, 0, 0], ["As", "6k", 0.1737, 0.6954, 0.5]], "relaxed_in": "r²SCAN", "before_relaxation": {"source": "a calculated one from the Materials Project", "space_group": "P-62m", "cell": {"a": 12.78, "c": 3.899}, "sites": [["Ho", "2c", "1/3", "2/3", 0], ["Ho", "3g", 0.1809, 0, 0.5], ["Zr", "3f", 0.5626, 0, 0], ["Ni", "1a", 0, 0, 0], ["Ni", "3g", 0.7236, 0, 0.5], ["Ni", "6j", 0.182, 0.8083, 0], ["Ni", "6k", 0.1209, 0.4811, 0.5], ["As", "3f", 0.354, 0, 0], ["As", "3f", 0.8226, 0, 0], ["As", "6k", 0.1728, 0.6918, 0.5]]}}, "values": {"formation_energy_eV_per_atom": -0.896, "energy_above_hull_meV_per_atom": 0, "band_gap_eV": 0.0, "states_at_fermi_level_per_eV_per_atom": 0.49, "unenhanced_sommerfeld_coefficient_mJ_per_K2_per_mol_of_atoms": 1.16, "density_g_per_cm3": 9.02, "volume_Å3_per_atom": 15.01, "magnetic_order_without_4f_moments": "none", "dimensions_of_bonding": 3, "is_polar": false, "nearest_neighbours_Å": {"Ni–As": 2.25, "Zr–As": 2.65, "Ho–As": 2.92}, "neighbours": {"Ho1": "6 As at 2.96 Å, 9 Ni at 3.18 Å and 3 Zr at 3.75 Å [HoAs₆ trigonal prism]", "Ho2": "6 As (2 at 2.92 and 4 at 3.01 Å) and 10 Ni at 3.04 to 3.31 Å [HoAs₆ trigonal prism; 2 more As at 3.79 Å]", "Zr": "5 As (1 at 2.65 and 4 at 2.78 Å), 8 Ni (2 at 2.77, 2 at 2.80 and 4 at 2.96 Å) and 2 Ho at 3.75 Å [1 more As at 3.24 Å]", "Ni1": "3 As at 2.25 Å and 6 Ho at 3.04 Å [NiAs₃ trigonal plane]", "Ni2": "4 As (2 at 2.31 and 2 at 2.41 Å), 2 Zr at 2.80 Å, 4 Ni at 2.81 Å and 2 Ho at 3.07 Å [NiAs₄ tetrahedron, angles 105 to 115°]", "Ni3": "4 As (1 at 2.32, 2 at 2.38 and 1 at 2.43 Å), 1 Zr at 2.77 Å, 4 Ni (2 at 2.78 and 2 at 2.81 Å) and 3 Ho (2 at 3.11 and 1 at 3.18 Å) [NiAs₄ tetrahedron]", "Ni4": "4 As (1 at 2.37, 1 at 2.40 and 2 at 2.51 Å), 3 Ni (1 at 2.65 and 2 at 2.78 Å), 2 Zr at 2.96 Å and 3 Ho (2 at 3.18 and 1 at 3.31 Å) [NiAs₄ tetrahedron, angles 102 to 117°]", "As1": "6 Ni (2 at 2.32 and 4 at 2.51 Å), 1 Zr at 2.65 Å and 2 Ho at 2.92 Å", "As2": "5 Ni (1 at 2.25, 2 at 2.31 and 2 at 2.43 Å) and 4 Ho at 3.01 Å", "As3": "5 Ni at 2.37 to 2.41 Å, 2 Zr at 2.78 Å and 2 Ho at 2.96 Å"}, "shortest_distances_of_other_pairs_Å": {"Ho–Ho": 3.9, "Zr–Zr": 3.9}, "lowest_mixture_of_other_formulas": [{"formula": "Ho6Ni20As13", "space_group": "P-6", "share_of_atoms": 0.464, "formation_energy_eV_per_atom": -0.738, "structure_is_by_analogy": true}, {"formula": "Zr3Ni7As4", "space_group": "C2/m", "share_of_atoms": 0.389, "formation_energy_eV_per_atom": -0.725, "structure_is_by_analogy": true}, {"formula": "HoAs", "space_group": "Fm-3m", "share_of_atoms": 0.135, "formation_energy_eV_per_atom": -1.811, "structure_is_from": "the Materials Project"}, {"formula": "Ni", "share_of_atoms": 0.012}], "energy_above_that_mixture_meV_per_atom": -27}, "notes_on_the_results": {"notes": ["Through its 6 As, Ho1 shares faces with 2 Ho, edges with 3 Zr and 9 Ni, and corners with 6 Zr and 12 Ni. Through its 6 As, Ho2 shares faces with 2 Ho, edges with 2 Ho and 10 Ni, and corners with 4 Ho (Ho–As–Ho 138°), 2 Zr and 12 Ni. Through its 5 As, Zr shares edges with 2 Ho, 2 Zr and 8 Ni, and corners with 6 Ho and 10 Ni. Through its 3 to 4 As, each Ni shares edges with 2 to 6 Ho, 0 to 2 Zr and 0 to 4 Ni, and corners with 0 to 8 Ho, 0 to 3 Zr and 8 to 12 Ni (Ni–As–Ni 102 to 140°).", "The formation energy is relative to hcp Ho (taken without spin, though weak 5d moments would lower that metal by about 20 meV per atom in r²SCAN with 4f frozen), ω-Zr (lower in r²SCAN than its usual form), ferromagnetic fcc Ni and black As (not its usual form).", "The relaxed crystal is itself among the listed phases, one from the Materials Project, and the Materials Project or the COD lists a sample in its space group.", "No lower state came from starting with parallel or opposed spins."]}, "run_times": {"relaxation_and_ground_state": ["The learned potential PET-OMat, first guess at the structure, which DFT may not use (36 atoms): 9 s on 4 vCPUs (AMD EPYC).", "Our DFT code, r²SCAN single point, 2 runs (36 atoms): 1.7 min (81 k-points, light settings) and 1.9 min (24 k-points, spin-polarised) on 4 vCPUs (Intel Xeon).", "Our DFT code, r²SCAN single point, 12 runs: from 23 s (36 atoms, 90 k-points, light settings) to 4.5 min (72 atoms, 45 k-points, spin-polarised, light settings) on 16 vCPUs, summing to 13 min.", "Our DFT code, r²SCAN relaxation (36 atoms, 90 k-points, 5 steps): 1.8 min on 16 vCPUs (Intel Xeon).", "Our DFT code, r²SCAN single point with band energies (36 atoms, 160 k-points, bands at 76 k-points): 4.3 min on 16 vCPUs (Intel Xeon).", "Together these used 5.2 vCPU-hours."]}}